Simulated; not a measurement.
{"formula": "MgZn3Se4", "space_group": "P-43m", "property": "lattice thermal conductivity", "of": {"temperature_K": 300}, "method": {"name": "the phonons' Boltzmann equation with three-phonon, four-phonon and isotope scattering, and wave-like tunnelling between branches, on forces from r²SCAN", "program": "The DFT code, phono3py 4.13 and FourPhonon 1.3, with our own scripts for the force constants", "known_error": "In our test of r²SCAN near 300 K on 44 crystals that are bonded in three dimensions, it lay typically 13% above single crystals' measured values and 50% above polycrystals', and one in ten was off by a factor of 2."}, "notes": ["The conductivity is the ordered model's. Scattering by disorder is left out, so the disordered alloy's may be several times lower, above all where it mixes unlike masses.", "The conductivity is a mean over directions, for the perfect lattice as it is at 0 K, whether or not that survives to this temperature.", "The force constants were fitted to the forces in 78 randomly displaced supercells, with Born charges found by perturbation theory with r²SCAN.", "The strongest bonds set the cubic forces' share, which says little of a loosely held atom.", "The carriers' medians are weighted by the heat that each mode carries, and that of the free path needn't be the product of the other two. These medians follow whichever modes still carry the heat, so more scattering can raise them.", "Branches are counted from the lowest at each wavevector.", "The phonons' mesh has 1,331 wavevectors, and a listed mode's share of the heat is that of all its equivalent wavevectors together. The modes nearest Γ also stand for the longer waves that the mesh misses, so their shares, and those of the lowest frequencies, depend on the mesh. The four-phonon rates are sampled at random, so the lifetime and share of a mode that is scattered mostly that way can be far off.", "Tunnelling between branches is in the conductivity, and is left out of the shares of the heat and of the medians. Tunnelling isn't calculated again for any figure in grains, with one isotope or without four-phonon scattering.", "The grains' walls are taken to scatter every phonon.", "Wavevectors q are in the reciprocal axes of the conventional cell.", "The remaining notes are on the crystal's structure and ground state.", "The gap in r²SCAN is typically 20 to 30% too narrow, by our tests."], "structure": {"cell": {"a": 5.738}, "sites": [["Mg", "1a", 0, 0, 0], ["Zn", "3c", 0, 0.5, 0.5], ["Se", "4e", 0.2562, 0.2562, 0.2562]], "relaxed_in": "r²SCAN", "starting_structure": "an ordered model of a disordered alloy, made by putting other elements into a structure from the Materials Project or the Crystallography Open Database and relaxing it with the learned potential PET-OMat"}, "values": {"conductivity_W_per_m_K": 13, "isotopically_pure_conductivity_W_per_m_K": 14, "conductivity_in_100_nm_grains_W_per_m_K": 6.4, "lattice_thermal_diffusivity_mm2_per_s": 7.9, "isochoric_heat_capacity_MJ_per_m3_K": 1.65, "heat_carriers": {"median_free_path_nm": 100, "median_speed_km_per_s": 2.1, "median_lifetime_ps": 46, "percent_of_heat_capacity_that_carries_half_the_heat": 1.6}, "frequency_below_which_heat_is_carried_cm-1": {"50%": 46, "90%": 95}, "percent_of_heat_by_frequency_cm-1": {"0 to 20": 11, "20 to 40": 31, "40 to 60": 28, "60 to 80": 14, "80 to 100": 8, "100 to 120": 2, "120 to 140": 1, "140 to 160": 2, "over 160": 3}, "percent_of_heat_by_branch": {"1": 28, "2": 24, "3": 23, "4": 2, "5": 2, "6": 4, "7 to 24": 17}, "modes_that_carry_the_most_heat": [{"branch": 3, "at": "q = (1/11, 0, 0)", "equivalent_wavevectors": 6, "frequency_cm-1": 22, "speed_km_per_s": 4.1, "lifetime_ps": 240, "percent_of_heat": 5.9}, {"branch": 3, "at": "q = (1/11, 1/11, 0)", "equivalent_wavevectors": 12, "frequency_cm-1": 34, "speed_km_per_s": 4.4, "lifetime_ps": 110, "percent_of_heat": 5.0}, {"branch": 2, "at": "q = (1/11, 0, 0)", "equivalent_wavevectors": 6, "frequency_cm-1": 14, "speed_km_per_s": 2.6, "lifetime_ps": 370, "percent_of_heat": 3.6}, {"branch": 1, "at": "q = (1/11, 0, 0)", "equivalent_wavevectors": 6, "frequency_cm-1": 14, "speed_km_per_s": 2.6, "lifetime_ps": 370, "percent_of_heat": 3.6}, {"branch": 1, "at": "q = (2/11, 1/11, 0)", "equivalent_wavevectors": 24, "frequency_cm-1": 24, "speed_km_per_s": 2.5, "lifetime_ps": 140, "percent_of_heat": 3.3}, {"branch": 3, "at": "q = (2/11, 1/11, 0)", "equivalent_wavevectors": 24, "frequency_cm-1": 51, "speed_km_per_s": 4.0, "lifetime_ps": 53, "percent_of_heat": 3.2}, {"branch": 1, "at": "q = (1/11, 1/11, 0)", "equivalent_wavevectors": 12, "frequency_cm-1": 13, "speed_km_per_s": 1.8, "lifetime_ps": 270, "percent_of_heat": 2.1}, {"branch": 3, "at": "q = (2/11, 1/11, 1/11)", "equivalent_wavevectors": 24, "frequency_cm-1": 59, "speed_km_per_s": 4.1, "lifetime_ps": 31, "percent_of_heat": 1.9}], "heat_capacity_weighted_anharmonic_linewidth_percent_of_frequency": 0.78, "cubic_forces_at_classical_thermal_displacements_percent_of_harmonic": 21, "four_phonon_percent_of_heat_carrying_phonons_scattering": 16, "tunnelling_percent_of_conductivity": 1}, "ground_state": {"method": "r²SCAN", "program": "dft", "energy_above_hull_meV_per_atom": 14, "magnetic_order": "none"}, "notes_on_the_results": {"notes": ["The conductivity would be 21% higher without four-phonon scattering, and 2% lower in the relaxation-time approximation.", "Our own correction for the longest sound waves, which phono3py's mesh samples poorly, gives 10% of the conductivity.", "A separate calculation of its harmonic spectrum, by frozen waves, found no imaginary mode at its own wavevectors."]}, "run_times": {"this_property": ["Drawing of randomly displaced supercells: 1 s on 4 vCPUs (Intel Xeon).", "r²SCAN single point, 36 runs: from 6 s (32 atoms, 12 k-points) to 19 s (40 atoms, 16 k-points) on 16 vCPUs, summing to 7.3 min.", "r²SCAN single point, 46 runs: from 13 s (24 atoms, 2×2×2 k-mesh) to 29 s (40 atoms, 6 k-points) on 4 vCPUs (AMD EPYC), summing to 17 min.", "r²SCAN DFPT permittivity and Born charges with their ground state (8 atoms, 5×5×5 k-mesh, 5×5×5 k-mesh for the density and further k-points of its own for the field's response): 28 s on 4 vCPUs (AMD EPYC).", "phono3py and FourPhonon, phonon Boltzmann transport with three-phonon scattering and randomly sampled four-phonon processes, after a fit of force constants to given forces (8 atoms, 1,331 three-phonon q-points): 60 s on 16 vCPUs (Intel Xeon).", "Together these used 3.4 vCPU-hours."]}}